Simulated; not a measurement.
{"formula": "Mg2P2O7", "space_group": "C2/m", "property": "point defect", "of": {"defect": "interstitial Mg"}, "method": {"name": "r²SCAN supercell at one k-point, searched from several starting structures in PBEsol, corrected for its size, and set against HSE06's band edges", "program": "VASP 6.6.1, with our DFT code for the band edges and the permittivity, and pydefect 0.10.1 for the correction", "known_error": "This sort of defect wasn't checked systematically, but donors' levels deeper than 0.1 eV were 0.4 eV from measured ones on average, and anion vacancies' 0.6 eV; formation energies were 0.5 eV off for Schottky and Frenkel pairs, nearly all in halides, and a like calculation of neutral oxygen vacancies was 0.8 eV off."}, "notes": ["Charges from +2 to 0 were calculated, in a supercell of 88 atoms whose images lie 9.8 Å apart. There, at one mean-value k-point, away from Γ, VASP relaxed eight defect structures with PBEsol, and then, with r²SCAN, the best at each charge that the defect held. A relaxation stops, often at its first step in the second functional, once it is predicted to gain under 4 meV more in the first or 8 meV in the second, and that gain is counted. One that runs out of steps may have up to 50 meV left. The size correction (after Kumagai and Oba) uses a static permittivity of 6.1 to 11.6 by axis.", "Only its likeliest places were calculated, so a lower one may have been missed. Only the nearest neighbours are listed, so longer bonds may be left out. HSE06 often makes so wide a gap too narrow, by a few tenths of an eV or, in the widest, by over 2 eV, so levels may lie further from one edge or both than is given, and one just inside the true gap may be missed. The edges' error also passes into the formation energies of charged states, and of those with a shallow or localised carrier.", "The remaining notes are on the crystal's structure and ground state.", "The gap in r²SCAN is typically 20 to 30% too narrow, by our tests."], "caution": "Some of these results are doubtful; see the notes after them.", "structure": {"cell": {"a": 6.462, "b": 8.288, "c": 4.507, "beta": 103.66}, "sites": [["Mg", "4g", 0, 0.3121, 0], ["P", "4i", 0.2198, 0, 0.4065], ["O", "2c", 0, 0, 0.5], ["O", "4i", 0.3811, 0, 0.7131], ["O", "8j", 0.2264, 0.1524, 0.2203]], "relaxed_in": "r²SCAN", "starting_structure": "a calculated one from the Materials Project"}, "values": {"host_band_gap_eV": 7.5, "stable_charges": [2, 0], "further_charges_may_be_stable": true, "transition_levels": [{"charges": "+2/0", "above_valence_band_eV": 4.94, "below_conduction_band_eV": 2.56}], "formation_energy_with_fermi_level_at_valence_band_top_eV": {"+2": -4.7, "0": 5.18}, "formation_energy_with_fermi_level_in_mid_gap_eV": 2.8, "growth_for_these_energies": {"favours_the_defect": "most", "chemical_potentials_from_elements_at_0_K_eV": {"Mg": -3.25}, "in_equilibrium_with": ["elemental P", "solid Mg₃(PO₄)₂ from the Materials Project"]}, "opposite_growth": {"chemical_potentials_from_elements_at_0_K_eV": {"Mg": -6.02}, "in_equilibrium_with": ["O₂ gas at 1000 K and 1 bar", "solid MgP₂O₆ from the Materials Project"], "adds_to_formation_energy_eV": 2.77}}, "ground_state": {"method": "r²SCAN", "program": "our DFT code", "energy_above_hull_meV_per_atom": 0, "magnetic_order": "none"}, "notes_on_the_results": {"notes": ["Aligned by the mean electrostatic potential, HSE06's valence-band top lies 0.88 eV below r²SCAN's, and its conduction-band bottom 0.31 eV above r²SCAN's, whose gap is 6.31 eV with the supercell's settings. Unless it is said below, a deep level stays put while those edges move, so its depth changes by that edge's shift.", "The level (+2/0) takes more than one electron at once (negative U), and there the charge +1 lies 1.13 eV higher.", "At a charge of +2, it has 6 O at 2.00 to 2.15 Å, and one Mg atom has moved 0.8 Å away from it. At a charge of 0, it has 4 O at 1.97 to 2.33 Å, and one O atom has moved 1.3 Å away from it.", "From its element at 0 K, whatever else that would form, it costs 3.25 eV less.", "No run was made at a negative charge, since the search stops where PBEsol shows no level of the defect's own for more electrons, so such a state isn't ruled out.", "With the Fermi level at the valence-band top, the formation energy is 1.38 eV at a charge of +1. By these runs that charge is never stable.", "O₂ is taken as no richer than at 1000 K and 1 bar, and all else is at 0 K. With the Fermi level less than 2.35 eV above the valence-band top its energy is below zero, so it would form until it had pushed the Fermi level back.", "Another form of this crystal is 4 meV per atom lower, so this one may be unstable to a distortion that this supercell can't hold."]}, "run_times": {"this_property": ["Our DFT code, r²SCAN single point (11 atoms, 80 k-points): 5 s on 4 vCPUs (AMD EPYC).", "Our DFT code, HSE06 single point with band energies (11 atoms, 48 k-points, bands at 2 k-points): 16 s on 16 vCPUs (AMD EPYC).", "Our DFT code, r²SCAN single point with band energies (11 atoms, 192 k-points, bands at 4 k-points): 6 s on 4 vCPUs (AMD EPYC).", "Our DFT code, r²SCAN DFPT Γ-point phonons, permittivity and Born charges with their ground state (11 atoms, 80 k-points, further k-points of its own for the field's response): 13 s on 16 vCPUs (AMD EPYC).", "pydefect, finite-size charge corrections, 8 runs: 2 to 4 s each on 4 vCPUs, summing to 24 s.", "Its runs, timed or not, include those on the perfect crystal, and any on an element, but not those behind its hull of competing phases."]}}